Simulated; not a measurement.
{"formula": "Na2CaP2O7", "space_group": "P-1", "property": "dielectric response", "method": {"name": "r²SCAN perturbation theory, at 0 K", "program": "dft", "known_error": "In our tests against measurements, in r²SCAN, electronic permittivities of main-group and closed-shell compounds were typically 4% too high (65 crystals), and static ones under 20 were 4% off (85, mostly measured at room temperature)."}, "notes": ["The indices and the reflectance, at normal incidence, hold well below the gap and above the vibrations, and the polarisability is by Clausius and Mossotti's relation. A single permittivity is a mean over directions, and the single index and the reflectance follow from the mean electronic permittivity. The principal indices are listed lowest first, and the birefringence is their spread.", "Tensors have x along a and y in the plane of a and b, and a Born tensor is that of the atom at its site's listed position, with a row for each direction of the field. An element's sites are numbered in the structure's order.", "The listed frequencies are harmonic, at Γ and transverse, with each degenerate set given once. Stability away from Γ wasn't calculated.", "The remaining notes are on the crystal's structure and ground state.", "The gap in r²SCAN is typically 20 to 30% too narrow, by our tests."], "values": {"static_permittivity": 6.72, "electronic_permittivity": 2.39, "ionic_permittivity": 4.33, "refractive_index": 1.55, "principal_refractive_indices": [1.538, 1.543, 1.56], "birefringence": 0.022, "reflectance_below_the_gap": 0.046, "electronic_polarisability_Å3_per_formula_unit": 11.9, "static_permittivity_tensor": [[6.48, 0.08, -0.05], [0.08, 7.68, 0.93], [-0.05, 0.93, 6.0]], "electronic_permittivity_tensor": [[2.38, 0.01, 0], [0.01, 2.42, 0.02], [0, 0.02, 2.38]], "born_charges_e": [{"site": "Na1", "mean": 1.11, "tensor": [[1.13, -0.02, 0], [0, 1.08, 0.01], [0, -0.01, 1.13]]}, {"site": "Na2", "mean": 1.08, "tensor": [[1.12, -0.01, -0.01], [0, 1.05, -0.07], [-0.03, 0, 1.07]]}, {"site": "Ca", "mean": 2.48, "tensor": [[2.5, 0.16, -0.13], [-0.06, 2.4, 0.02], [0.09, -0.06, 2.53]]}, {"site": "P1", "mean": 3.31, "tensor": [[3.19, 0.05, 0.06], [0.13, 3.52, -0.07], [-0.02, 0.61, 3.21]]}, {"site": "P2", "mean": 3.25, "tensor": [[3.15, -0.1, 0.18], [0.16, 3.56, 0.41], [-0.07, -0.16, 3.05]]}, {"site": "O1", "mean": -1.59, "tensor": [[-2.11, -0.33, 0.33], [-0.41, -1.39, 0.11], [0.27, -0.02, -1.25]]}, {"site": "O2", "mean": -1.58, "tensor": [[-1.63, 0.53, -0.15], [0.56, -1.93, 0.3], [-0.12, 0.32, -1.18]]}, {"site": "O3", "mean": -1.57, "tensor": [[-1.28, -0.18, 0.28], [-0.17, -1.35, 0.1], [0.32, 0.23, -2.08]]}, {"site": "O4", "mean": -1.73, "tensor": [[-0.91, -0.18, -0.08], [-0.2, -2.8, -0.66], [-0.05, -0.66, -1.48]]}, {"site": "O5", "mean": -1.62, "tensor": [[-1.19, 0.01, 0.06], [0.02, -1.22, -0.35], [0.08, -0.39, -2.45]]}, {"site": "O6", "mean": -1.56, "tensor": [[-2.13, -0.32, -0.11], [-0.44, -1.45, -0.03], [-0.09, 0.08, -1.1]]}, {"site": "O7", "mean": -1.58, "tensor": [[-1.82, 0.38, -0.42], [0.42, -1.46, 0.21], [-0.38, 0.07, -1.46]]}], "infrared_active_frequencies_cm-1": [98, 106, 118, 139, 151, 161, 164, 187, 197, 215, 223, 232, 251, 268, 290, 342, 351, 375, 418, 479, 513, 523, 538, 569, 620, 724, 886, 987, 1026, 1105, 1109, 1128, 1167], "permittivity_that_each_adds": [0.28, 0.43, 0.03, 0.47, 0.04, 0.06, 0.41, 0.18, 0.02, 0.07, 0.19, 0.49, 0.51, 0.03, 0.26, 0.01, 0.01, 0.01, 0.02, 0.04, 0.22, 0.04, 0.03, 0.02, 0.0, 0.03, 0.16, 0.0, 0.01, 0.05, 0.12, 0.07, 0.02], "other_optical_frequencies_cm-1": [68, 82, 91, 106, 125, 129, 134, 141, 153, 176, 189, 205, 211, 229, 238, 258, 278, 285, 354, 360, 366, 430, 482, 525, 530, 545, 575, 626, 745, 886, 986, 1042, 1107, 1109, 1122, 1154], "highest_polar_longitudinal_frequency_cm-1": 1206}, "structure": {"cell": {"a": 5.393, "b": 7.084, "c": 8.847, "alpha": 68.86, "beta": 89.38, "gamma": 89.13}, "sites": [["Na", "2i", 0.2366, 0.3695, 0.0524], ["Na", "2i", 0.27, 0.2948, 0.4844], ["Ca", "2i", 0.2339, 0.7499, 0.2172], ["P", "2i", 0.2474, 0.6179, 0.6727], ["P", "2i", 0.2914, 0.9286, 0.8102], ["O", "2i", 0.0113, 0.4473, 0.2618], ["O", "2i", 0.1592, 0.1323, 0.7488], ["O", "2i", 0.1656, 0.7695, 0.9535], ["O", "2i", 0.2722, 0.8531, 0.6563], ["O", "2i", 0.2825, 0.6294, 0.4989], ["O", "2i", 0.4329, 0.0546, 0.1639], ["O", "2i", 0.4554, 0.5021, 0.7845]], "relaxed_in": "r²SCAN", "starting_structure": "a measured one from the Crystallography Open Database"}, "ground_state": {"method": "r²SCAN", "program": "dft", "energy_above_hull_meV_per_atom": 1, "magnetic_order": "none"}, "notes_on_the_results": {"notes": ["Of the 4.33 that the ions add to the mean permittivity, 0.51 comes from the vibration at 251 cm⁻¹ (kinetic energy 41% Ca, 31% O and 21% Na), 0.49 from that at 232 cm⁻¹ (44% O, 33% Ca and 15% Na) and 0.47 from that at 139 cm⁻¹ (54% O and 38% Na). The lowest vibration that adds 0.1 or more is at 98 cm⁻¹ (74% O and 21% Na), and adds 0.28. The polar vibrations' mean frequency, weighted by what each adds and taken over inverse squares, is 172 cm⁻¹.", "The lowest optical vibration's kinetic energy is 56% O, 20% Na, 13% P and 11% Ca, and the highest one's 58% O and 42% P.", "The structure's symmetry forbids piezoelectricity."]}, "run_times": {"this_property": ["r²SCAN DFPT Γ-point phonons, permittivity and Born charges with their ground state (24 atoms, 36 k-points, further k-points of its own for the field's response): 33 s on 16 vCPUs (AMD EPYC)."]}}